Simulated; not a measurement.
{"formula": "Sr2Pt", "space_group": "Pnnm", "property": "relaxed structure and formation energy", "method": {"name": "r²SCAN", "program": "our DFT code", "known_error": "On alloys and other crystals with few anions or none in our tests, it missed measured formation enthalpies by 0.05 eV per atom and volumes by 1.5% on average. Its competing phases and elements may have used any of our builds. Put on one zero, their energies agreed within 0.13 meV per atom in nine of ten, but about one magnetic run in fifty ended in another state."}, "notes": ["A learned potential took the relaxation's first steps, and DFT finished it. No distortion of lower symmetry was looked for, except any that an order of spins or orbitals brings, so the crystal may be unstable against one.", "The values with spin–orbit coupling rest on a further run, with no atom moved. All the others leave it out. In our tests on six compounds, our DFT code and VASP differed by 0.01 eV per atom on average in the coupling's effect on the formation energy.", "The hull is built from a list of measured and predicted phases of these elements, in the same method. Most of those were relaxed by a learned potential and then loosely by DFT, which in a few left the potential's cell as it was.", "In our tests the cohesive energies of 22 transition metals missed by 0.4 eV per atom on average, and a compound carries its elements' errors in proportion.", "The states at the Fermi level are averaged over about 0.1 eV.", "The formation energy is relative to fcc Sr (ferromagnetic in r²SCAN, unlike the real metal; the moments lower that metal by about 8 meV per Sr atom) and fcc Pt."], "structure": {"cell": {"a": 7.066, "b": 7.149, "c": 4.477}, "sites": [["Sr", "4g", 0.2764, 0.3221, 0], ["Pt", "2a", 0, 0, 0]], "relaxed_in": "r²SCAN", "before_relaxation": {"source": "a calculated one from the Alexandria database", "space_group": "Pnnm", "cell": {"a": 7.058, "b": 7.175, "c": 4.496}, "sites": [["Sr", "4g", 0.2684, 0.3305, 0], ["Pt", "2a", 0, 0, 0]]}}, "values": {"formation_energy_eV_per_atom": -0.701, "energy_above_hull_meV_per_atom": 12, "cohesive_energy_eV_per_atom": 3.79, "band_gap_eV": 0.0, "states_at_fermi_level_per_eV_per_atom": 0.26, "unenhanced_sommerfeld_coefficient_mJ_per_K2_per_mol_of_atoms": 0.61, "density_g_per_cm3": 5.44, "volume_Å3_per_atom": 37.7, "magnetic_order": "none", "formation_energy_with_spin_orbit_eV_per_atom": -0.65, "band_gap_with_spin_orbit_eV": 0.0, "states_at_fermi_level_with_spin_orbit_per_eV_per_atom": 0.24, "dimensions_of_bonding": 3, "is_polar": false, "nearest_neighbours_Å": {"Sr–Pt": 3.02}, "neighbours": {"Sr": "3 Pt at 3.02 Å", "Pt": "6 Sr at 3.02 Å [octahedron, angles 84 to 96°]"}, "lowest_mixture_of_other_formulas": [{"formula": "Sr7Pt3", "space_group": "Pnma", "share_of_atoms": 0.667, "formation_energy_eV_per_atom": -0.664, "structure_is_from": "the Materials Project"}, {"formula": "Sr3Pt2", "space_group": "R-3", "share_of_atoms": 0.333, "formation_energy_eV_per_atom": -0.808, "structure_is_from": "the Materials Project"}], "energy_above_that_mixture_meV_per_atom": 11}, "notes_on_the_results": {"notes": ["The crystal lies 12 meV per atom above another structure of this formula, one from Alexandria in space group Fm-3m. That structure has a formation energy of −0.714 eV per atom and 33.1 Å³ per atom, and is listed with 3 atoms in its primitive cell. On its own mesh of k-points, that structure's gap is zero in r²SCAN.", "No lower state came from starting with parallel spins.", "It has no gap, as the valence and conduction bands overlap, by at least 0.59 eV.", "With spin–orbit coupling it has no gap, as the valence and conduction bands overlap by at least 0.39 eV. Without it there is none, as they overlap by at least 0.59 eV. The two overlaps come from different k-points, so a change in them needn't all be the coupling's."]}, "run_times": {"relaxation_and_ground_state": ["The learned potential PET-MAD, first guess at the structure, which DFT may not use (6 atoms): 11 s on 4 vCPUs (AMD EPYC).", "Our DFT code, r²SCAN single point, 4 runs (6 atoms): from 9 s (144 k-points, light settings) to 17 s (144 k-points, spin-polarised, light settings) on 4 vCPUs (AMD EPYC), summing to 59 s.", "Our DFT code, r²SCAN relaxation (6 atoms, 168 k-points, 5 steps): 26 s on 4 vCPUs (AMD EPYC).", "Our DFT code, r²SCAN relaxation (6 atoms, 400 k-points, 5 steps): 13 s on 16 vCPUs (AMD EPYC).", "Our DFT code, r²SCAN single point with band energies, 2 runs (6 atoms, 192 k-points): 8 s (bands at 198 k-points) and 11 s (bands at 527 k-points) on 16 vCPUs (AMD EPYC).", "Our DFT code, r²SCAN single point with band energies, 2 runs (6 atoms, 192 k-points): 16 s (bands at 22 k-points) and 18 s (bands at 38 k-points) on 4 vCPUs (AMD EPYC).", "Our DFT code, r²SCAN single point with density of states (6 atoms, 108 k-points, 864-point k-mesh for the density of states): 18 s on 4 vCPUs (AMD EPYC).", "Our DFT code, r²SCAN+SOC single point with density of states (6 atoms, 108 k-points, 864-point k-mesh for the density of states): 22 s on 16 vCPUs (AMD EPYC).", "Our DFT code, r²SCAN+SOC single point with band energies (6 atoms, 108 k-points, bands at 16 k-points): 11 s on 16 vCPUs (AMD EPYC).", "Together these used 27 vCPU-minutes."]}}